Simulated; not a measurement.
{"formula": "C7H10CoN2O11", "space_group": "P-1", "property": "Bader charges", "method": {"name": "r²SCAN+U+rVV10 (U = 2.3 eV on Co), with Bader's analysis of the density", "program": "our DFT code", "known_error": "In our tests on over 100 crystals, our DFT code's and VASP's mean charges of an element differed by 0.01 e in the median, and by about 0.3 e at most, in perchlorates, where our DFT code's match a calculation with all the electrons."}, "notes": ["Sites are numbered by element in the order of the structure's list, and are given only where an element's atoms differ by 0.05 e or more.", "A Bader charge is not an oxidation state: in a salt it's usually smaller, and in an alloy it also counts how the atoms share the space.", "Our own script averages the atoms' charges, and gives any maximum of the density on a bond between two like atoms of a non-metal or metalloid to those atoms.", "The remaining notes are on the crystal's structure and ground state.", "In our tests on oxides, the gap in r²SCAN with a U missed measured ones by 0.5 eV on average, and was about as often too wide as too narrow.", "r²SCAN+U+rVV10 can choose the wrong magnetic order, or give one to a crystal that really has none."], "caution": "The crystal's structure or ground state is in some doubt; see the notes after the results.", "structure": {"cell": {"a": 6.603, "b": 7.619, "c": 11.274, "alpha": 93.2, "beta": 96.71, "gamma": 93.8}, "sites": [["N", "2i", 0.1322, 0.6916, 0.3446], ["N", "2i", 0.3348, 0.231, 0.5891], ["H", "2i", 0.1121, 0.4153, 0.9524], ["H", "2i", 0.1204, 0.6077, 0.6537], ["H", "2i", 0.1488, 0.5672, 0.8629], ["H", "2i", 0.212, 0.8915, 0.5445], ["H", "2i", 0.2252, 0.8817, 0.8289], ["H", "2i", 0.3307, 0.6423, 0.7346], ["H", "2i", 0.3423, 0.0494, 0.9026], ["H", "2i", 0.3711, 0.3723, 0.3832], ["H", "2i", 0.3602, 0.7768, 0.0991], ["H", "2i", 0.4464, 0.2652, 0.8168], ["Co", "1a", 0, 0, 0], ["Co", "1e", 0.5, 0.5, 0], ["C", "2i", 0.1901, 0.8785, 0.3527], ["C", "2i", 0.1994, 0.9688, 0.2444], ["C", "2i", 0.2269, 0.9632, 0.4652], ["C", "2i", 0.2698, 0.1526, 0.26], ["C", "2i", 0.2883, 0.2577, 0.1525], ["C", "2i", 0.2906, 0.1413, 0.4738], ["C", "2i", 0.3172, 0.2345, 0.3724], ["O", "2i", 0.0534, 0.6287, 0.4287], ["O", "2i", 0.1496, 0.8895, 0.142], ["O", "2i", 0.1503, 0.2325, 0.065], ["O", "2i", 0.1644, 0.6025, 0.2559], ["O", "2i", 0.1925, 0.6817, 0.7202], ["O", "2i", 0.1958, 0.5206, 0.9395], ["O", "2i", 0.2506, 0.9446, 0.9073], ["O", "2i", 0.2976, 0.1506, 0.6781], ["O", "2i", 0.4083, 0.3843, 0.5974], ["O", "2i", 0.4393, 0.3688, 0.1557], ["O", "2i", 0.5016, 0.7435, 0.0992]], "relaxed_in": "r²SCAN+U+rVV10 (U = 2.3 eV on Co)", "starting_structure": "a measured one from the Crystallography Open Database"}, "values": {"mean_charges_e": {"N": 0.31, "H": 0.54, "Co": 1.49, "C": 0.46, "O": -0.98}, "charges_of_unlike_sites_e": {"H1": 0.64, "H2": 0.62, "H3": 0.64, "H4": 0.17, "H5": 0.63, "H6": 0.63, "H7": 0.63, "H8": 0.16, "H9": 0.65, "H10": 0.63, "C1": 0.26, "C2": 0.9, "C3": 0.03, "C4": -0.02, "C5": 1.75, "C6": 0.31, "C7": 0.01, "O1": -0.52, "O2": -1.24, "O3": -1.27, "O4": -0.47, "O5": -1.24, "O6": -1.24, "O7": -1.24, "O8": -0.55, "O9": -0.5, "O10": -1.26, "O11": -1.23}, "mean_basin_volumes_Å3": {"N": 6.9, "H": 2.6, "Co": 9.1, "C": 8.7, "O": 15.5}}, "ground_state": {"method": "r²SCAN+U+rVV10", "program": "our DFT code", "energy_above_hull_meV_per_atom": 335, "magnetic_order": "ferromagnetic", "kind_of_order_is_decided_in_this_method": false}, "notes_on_the_results": {"notes": ["The remaining notes are on the crystal's structure and ground state.", "Its volume ends 5% smaller than in the measured structure from which it began. The calculation leaves out thermal and zero-point expansion.", "The magnetic order is undecided, since the lowest states are too close to rank with confidence."]}, "run_times": {"this_property": ["Our DFT code, r²SCAN+U+rVV10 single point with Bader charges (62 atoms, 96 k-points, spin-polarised): 1.9 min on 16 vCPUs (AMD EPYC)."]}}